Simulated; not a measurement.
{"formula": "La10Os2I15", "space_group": "P-1", "property": "refractive index and optical absorption", "method": {"name": "r²SCAN+rVV10 by independent particles, moved to HSE06's gap, without excitons, local fields, phonons or spin–orbit coupling", "program": "dft", "known_error": "Our tests don't cover a spectrum that fails its checks."}, "notes": ["Coordinates of k are in the reciprocal axes of the conventional cell.", "The remaining notes are on the crystal's structure and ground state.", "r²SCAN+rVV10 can choose the wrong magnetic order, or give one to a crystal that really has none."], "caution": "Some of these results are doubtful; see the notes after them.", "structure": {"cell": {"a": 10.049, "b": 11.04, "c": 11.739, "alpha": 91.45, "beta": 114.01, "gamma": 110.51}, "sites": [["La", "2i", 0.1956, 0.5898, 0.7189], ["La", "2i", 0.2627, 0.9126, 0.9429], ["La", "2i", 0.3333, 0.2519, 0.1797], ["La", "2i", 0.4152, 0.9531, 0.6727], ["La", "2i", 0.4768, 0.2946, 0.9081], ["Os", "2i", 0.4673, 0.8245, 0.8794], ["I", "1a", 0, 0, 0], ["I", "2i", 0.076, 0.353, 0.2356], ["I", "2i", 0.1105, 0.7034, 0.4606], ["I", "2i", 0.1578, 0.058, 0.6961], ["I", "2i", 0.2265, 0.4096, 0.943], ["I", "2i", 0.2828, 0.7586, 0.1847], ["I", "2i", 0.3512, 0.1141, 0.4214], ["I", "2i", 0.4063, 0.4565, 0.6547]], "relaxed_in": "r²SCAN+rVV10", "starting_structure": "a calculated one from the Materials Project"}, "values": {"refractive_index_at_589_nm": null, "onset_of_direct_absorption_at_1_per_μm_eV": null}, "ground_state": {"method": "r²SCAN+rVV10", "program": "dft", "energy_above_hull_meV_per_atom": 0, "magnetic_order": "ferromagnetic", "kind_of_order_is_decided_in_this_method": false}, "notes_on_the_results": {"notes": ["The unshifted direct gap is under 0.15 eV. The dipoles grow as one over that gap, and a shift doesn't shrink them, so the absorption near the edge can be far too high. So none of the figures in these notes is given as a value.", "Optical spectrum by independent particles, in the DFT code with r²SCAN+rVV10, without excitons, local fields, phonons or spin–orbit coupling. Every transition is moved up by 0.28 eV, which makes the least direct gap 0.42 eV, as in HSE06. That is also its band gap, to within 0.02 eV.", "The transition across r²SCAN+rVV10's least direct gap, at the zone-boundary point k = (0, 0.5, 0), is forbidden or nearly so: its Kane energy 2|p|²/m is under 0.01 eV. The first one at that point whose mean Kane energy is 1 eV or more lies 2.56 eV higher.", "Averaged over polarisations, absorption reaches 1 per μm (10⁴ cm⁻¹) at 0.48 eV, which is 0.08 eV above the band gap of 0.40 eV, and 10 per μm at 0.99 eV. At 589 nm (2.10 eV) it is 9.4 per μm.", "Some polarisation reaches 1 per μm at 0.43 eV, and at 0.57 eV all of them do, a spread of 0.14 eV. The first polarisation lies at 53° from b and the last at 39° from c, 69° apart.", "Up to 7 eV, the mean ε₂, smoothed by 0.1 eV, has peaks of 5.3 at 1.0 eV, 4.8 at 3.3 eV and 6.5 at 5.1 eV.", "With the ions held, the mean permittivity is 9.54 in the static limit, for a long-wave index of 3.09 and a birefringence of 0.715. At 589 nm the mean refractive index is 2.43 (2.32 at 42° from b, 2.44 at 20° from a and 2.53 at 49° from b), with a birefringence of 0.211. That photon's energy lies above the direct gap, so the index there is the real part of a complex one, and can change fast with the wavelength. The mean index rises by 0.1077 from 656 to 486 nm, for an Abbe number of 13.2, which doesn't count, since the crystal absorbs at or near those wavelengths.", "Sunlight (AM1.5G) offers 67.0 mA/cm² above the band gap of 0.40 eV, of which a film 500 nm thick on a mirror, with no reflection at its front, absorbs 65.9. With only the radiative loss of a perfect absorber with that gap, the film's efficiency would be 9.4%.", "The shift exceeds the gap that it corrects, so the strength of the absorption near the edge is uncertain. In a magnet one shift for all transitions is crude, and those within an ion's own shell, which colour many such crystals, are missing. If p, d or f levels of Os and I form a band edge, spin–orbit coupling mixes them, which can brighten a weak or forbidden transition, though not one that parity forbids, and can shrink the spread between polarisations. r²SCAN+rVV10 misplaces the f levels of La, so the transitions from or to them are unreliable.", "The remaining notes are on the crystal's structure and ground state.", "The magnetic order is undecided, since a rougher run with opposed spins, which are slight within the atomic spheres, ended near or below parallel spins and wasn't followed up.", "The ground state's band edges weren't searched for again with spin–orbit coupling, so its gap with that may be too wide.", "In r²SCAN+rVV10, a gap as narrow as this crystal's is often half the real one, or less."]}, "run_times": {"this_property": ["HSE06 single point with band energies, 2 runs (27 atoms, 4 k-points, bands at 7 k-points, spin-polarised): 2.7 to 6.3 min each on 32 vCPUs (Intel Xeon).", "PBEsol+U single point (27 atoms, 4 k-points, spin-polarised): 87 s on 4 vCPUs (Intel Xeon).", "HSE06 single point (27 atoms, 4 k-points, spin-polarised): 2.2 min on 32 vCPUs (Intel Xeon).", "r²SCAN+rVV10 single point with independent-particle optics (27 atoms, 96 k-points, 24-point k-mesh for the optics, 511 bands, k·p interpolation between the k-points, spin-polarised): 21 min on 16 vCPUs (Intel Xeon).", "r²SCAN+rVV10 single point with independent-particle optics (27 atoms, 96 k-points, 1 k-point for the optics, 168 empty bands, spin-polarised): 42 min on 16 vCPUs (Intel Xeon).", "Together these used 23 vCPU-hours."]}}